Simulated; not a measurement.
{"property": "capture of carriers at a defect's level", "host": "silicon", "formula": "Si", "space_group": "Fd-3m", "defect": "Ge on a site of Si next to an interstitial Si", "symbol": "Ge_Si–Si_i", "level": "(+2/+1)", "series": ["Capture at the levels of Ge_Si–Si_i in silicon", "Capture at the (+2/+1) level of Ge_Si in silicon, alone and with a neighbouring defect", "Capture at the (+2/+1) level of Si_i in silicon, alone and with a neighbouring defect"], "method": "Every value is calculated by DFT, and not measured, in our plane-wave PAW DFT code. Each is under its method's name: the screened hybrid HSE06; DD-r²SCAN, which is r²SCAN with a share of 1/ε∞ = 0.089 of unscreened exact exchange; the middle-range hybrid HISS; or plain r²SCAN, whose gap is too narrow. The cell has 216 sites, on r²SCAN's lattice, with a shifted 2×2×2 k-mesh and smooth cutoffs centred on 300 eV (HSE06 and HISS) and 360 eV (DD-r²SCAN and r²SCAN). Each charge's start came from a search of many sites, shapes and spins in r²SCAN and HSE06, on an earlier build. HSE06 relaxed those starts. To find two states that a downhill path joins, one charge's structure is then given the other charge and relaxed. Each method relaxed both states at those spins, and followed each along the line through the minima, with closed shells kept unpolarised. Lower electronic states were searched for at both minima's structures, and not at the other points. The points take a looser SCF tolerance than the default, which moved a test's energy by under 0.2 meV. Where the carrier leaves its orbital on the defect, the difference of the two curves is extended as a straight line. Levels have Kumagai and Oba's correction (Phys. Rev. B 89, 195205), and count from that method's own band edges. Cross-sections follow Alkauskas, Yan and Van de Walle (Phys. Rev. B 90, 075202), on each method's anharmonic curves. All take HSE06's electron–phonon coupling with the bands within 26 meV of the edge, uncorrected for the cell's charge, and a point charge's Sommerfeld factor at HSE06's harmonic mean mass. That analysis is by our own code. There is no spin–orbit coupling, dispersion term, vibrational entropy or narrowing of the gap by vibrations.", "lab_check": {"result": "This kind missed most of the marks that were set before it was compared with measurements. Only its levels passed. The figures are HSE06's, mostly for Si, Ge and GaN, and no gate oxide or silicon nitride was checked.", "levels": "Passed in HSE06 and DD-r²SCAN, and missed in the other two. 55 of 57 were found, and missed by 0.13 eV on average (10% of the gap), and by up to 0.67. DD-r²SCAN's missed by 0.13, HISS's by 0.18 and r²SCAN's by 0.28. Differences within a host missed by 0.14 eV, which is 90% of their mean size, though those over 0.2 eV had the right sign in 93% of pairs. The only three in oxides (Ga₂O₃ and ZnO) were all about 0.4 eV too shallow (34 to 71% of their depth). HSE06's gaps of GaN and AlN are 8% too narrow, and the other hybrids' 5 to 16% too wide. Oxides' gaps may be further off.", "relaxation_energies": "Missed. 20 were too large by 0.17 eV on average (53% of the measured mean), as an offset and not a factor, and the other hybrids' were larger still. In GaN about 0.07 eV of that comes from how the measured ones are defined. Changes within a host were good to 28%, and those over 0.1 eV had the right sign in 96% of pairs. Ten phonon energies were 37% too low, largely as they leave out the ions beyond the cell.", "light": "Missed. All 16 energies were too low, by 0.45 eV on average (17%; DD-r²SCAN's missed by 12% and HISS's by 11%) and by up to 1.3 in ZnO, though changes over 0.2 eV within a host all had the right sign. Ten widths in GaN were within 11% on average, but their order was unreliable.", "cross_sections": "Missed badly. 30 of 44 got a value. The 16 that release under three times their relaxation energy were off by a median factor of 10, and by up to 10⁵. The other 14 were off by a median factor of about 6,000, and by up to 10¹⁰ or more, nearly all too low, as were all 7 at attractive centres.", "barriers": "Missed. The cross-sections' own had a value for only 11, which missed by 0.02 eV on average, or as much as their size. Of the 16 classical barriers on the curves, 8 were under 0.1 eV, and the rest were 0.12 to 2.3 eV. So a high barrier or a small cross-section here doesn't show that the real capture is slow."}, "known_error": "A random sample, of 69 levels of 25 defects, was repeated in HSE06 in a cell about twice as large, at one k-point. In gaps over 2 eV the levels moved by 0.3% of the gap on average, the relaxation energies by 1.5% of their mean and the barriers by 5% of theirs. In narrower gaps those were 1.3%, 7% and 27%, the last mostly in a few cases. Cross-sections typically moved under twofold, but at worst by over 10⁵ (in Ge). By the later, fuller set of those repeats, about one in nine distances between the minima, and one in seven Huang–Rhys factors, moved by 10% or more. Searching 26 crossings in all coordinates changed their barriers by about 20% of their mean, and lowered 5 by over 0.1 eV. In a small cell, VASP's HSE06 repeated 172 sums of the two relaxation energies to 0.3% of their mean in the wider gaps, and to 0.5% in the narrower. In one more it ended in another electronic state, and was 55% higher. A barrier that rests on an extended curve is rough. Searching 61 defects again, with three times the random moves, found a lower state at 7 of their 183 stable charges (4%).", "definitions": "Q is the mass-weighted distance along the straight line from the higher charge's minimum (x = 0) to the lower's (x = 1). A charge's relaxation energy is its energy at the other's structure above its own minimum. Its phonon energy is from the cell's curvature along Q about that minimum, and its Huang–Rhys factor counts the phonons in its relaxation. A barrier on the curves is the least classical energy at which the two states meet, with the carrier at its band's edge. Tunnelling or a crossing off the line can make a real activation energy far lower, and a repulsive centre's field adds to it. Marcus's is (released − λ)²/4λ, for the mean relaxation energy λ, where the two are within twofold. A capture is inverted if it releases more than the final charge's relaxation energy. Light's energies are vertical ones, between the level and that band's edge. They're given where they lie in the gap and both charges keep the carrier on the defect, and don't show that it glows. A width is at half height, for a Gaussian. It takes one vibration along the line for all those in the cell, and so is narrower than they would give wherever soft and stiff ones both take part. A cross-section is for direct capture by many phonons alone, into one final structure, and is the coefficient over √(3kT/m), with the density-of-states mass. It leaves out capture through excited or hydrogen-like states, other vibrations, Auger capture and light, so a real one can be far larger. The carrier is taken to be in its band, though many oxides trap holes by themselves. A host's atom between the sites, with an empty site beside it, has sometimes just swung aside by about 1 Å, with its bonds whole. A small v is a vacancy.", "notes_with_values_in_HSE06_unless_they_name_another_method": ["Some of these results are doubtful; see the notes after them."], "band_gap_eV": {"HSE06": 1.14, "DD-r²SCAN": 1.15, "HISS": 1.42, "r²SCAN": 0.77}, "level_above_valence_band_eV": {"HSE06": 0.71, "DD-r²SCAN": 0.63, "HISS": 0.87, "r²SCAN": 0.43}, "distance_between_the_minima_u½Å": {"HSE06": 2.89, "DD-r²SCAN": 3.06, "HISS": 3.23, "r²SCAN": 2.86}, "longest_move_of_an_atom_Å": {"HSE06": 0.47, "DD-r²SCAN": 0.51, "HISS": 0.54, "r²SCAN": 0.47}, "states": [{"charge": 2, "net_spin_μB": 0, "structure_in_HSE06": "One Si lies between the sites, with 9 Si at 2.47 to 2.79 Å and 1 Ge at 2.80 Å. One Ge lies on a 4-fold site of Si, with 5 Si at 2.40 to 2.80 Å. Those two atoms are 2.80 Å apart.", "relaxation_energy_eV": {"HSE06": 0.35, "DD-r²SCAN": 0.4, "HISS": 0.44, "r²SCAN": 0.35}, "phonon_energy_meV": {"HSE06": 19, "DD-r²SCAN": 20, "HISS": 19, "r²SCAN": 20}, "Huang_Rhys_factor": {"HSE06": 18.0, "DD-r²SCAN": 20.0, "HISS": 23.0, "r²SCAN": 17.0}}, {"charge": 1, "net_spin_μB": 1, "structure_in_HSE06": "One Si lies between the sites, with 9 Si at 2.41 to 3.07 Å and 1 Ge at 3.10 Å. One Ge lies on a 4-fold site of Si, with 4 Si at 2.39 to 2.43 Å. Those two atoms are 3.10 Å apart.", "relaxation_is_a_rough_one_from_an_extended_curve_in": "HSE06 and r²SCAN", "relaxation_energy_eV": {"HSE06": 0.21, "DD-r²SCAN": 0.21, "HISS": 0.26, "r²SCAN": 0.17}, "phonon_energy_meV": {"HSE06": 18, "DD-r²SCAN": 19, "HISS": 20, "r²SCAN": 17}, "Huang_Rhys_factor": {"HSE06": 11.0, "DD-r²SCAN": 11.0, "HISS": 13.0, "r²SCAN": 9.6}}], "electron_capture": {"reaction": "Ge_Si–Si_i(+2) + e⁻ → Ge_Si–Si_i(+1)", "centre": "attractive", "energy_released_eV": {"HSE06": 0.43, "DD-r²SCAN": 0.52, "HISS": 0.55, "r²SCAN": 0.34}, "barrier_rests_on_an_extended_curve_in": "HSE06, HISS and r²SCAN", "barrier_on_the_curves_eV": {"HSE06": 0.11, "DD-r²SCAN": "not found, as the level stops moving", "HISS": "0.1 to 2.1, by where the extension begins", "r²SCAN": 0.1}, "Marcus's_barrier_eV": {"HSE06": 0.02, "DD-r²SCAN": 0.04, "HISS": 0.03}, "emitted_light_eV": {"DD-r²SCAN": 0.3, "HISS": 0.29}, "absorbed_light_that_frees_the_carrier_eV": {"HSE06": 0.78, "DD-r²SCAN": 0.91, "HISS": 0.99, "r²SCAN": 0.69}, "doubts_on_the_cross_section": "A value over 1.3e-13 cm² passes what s-wave scattering allows at 300 K, so it only shows that the capture is very fast.", "direct_multiphonon_cross_section_at_300_K_cm²": {"HSE06": 1.2e-13, "r²SCAN": 1.8e-13}, "in_HSE06": {"coupling_eV_per_u½Å": 0.042, "coupling_taken_at": "Ge_Si–Si_i(+1)", "Sommerfeld_factor_at_300_K": 15.0, "coefficient_at_300_K_cm³_per_s": 2.4e-06, "cross_section_cm²": {"150 K": 4.8e-14, "450 K": 1.8e-13}, "its_activation_energy_near_300_K_eV": 0.03}}, "hole_capture": {"reaction": "Ge_Si–Si_i(+1) + h⁺ → Ge_Si–Si_i(+2)", "centre": "repulsive", "energy_released_eV": {"HSE06": 0.71, "DD-r²SCAN": 0.63, "HISS": 0.87, "r²SCAN": 0.43}, "barrier_on_the_curves_eV": {"HSE06": 0.1, "DD-r²SCAN": 0.04, "HISS": 0.14, "r²SCAN": 0.0}, "Marcus's_barrier_eV": {"HSE06": 0.17, "DD-r²SCAN": 0.09, "HISS": 0.2}, "emitted_light_eV": {"HSE06": 0.36, "DD-r²SCAN": 0.23, "HISS": 0.43, "r²SCAN": 0.08}, "its_width_at_0_K_eV": {"HSE06": 0.2, "HISS": 0.21}, "absorbed_light_that_frees_the_carrier_eV": {"DD-r²SCAN": 0.84, "HISS": 1.13}, "direct_multiphonon_cross_section_at_300_K_cm²": {"HSE06": 3.2e-18, "DD-r²SCAN": 9.6e-18, "HISS": 1.1e-18}, "its_range_among_the_hybrids_in_decades": 0.9, "in_HSE06": {"coupling_eV_per_u½Å": 0.013, "coupling_taken_at": "Ge_Si–Si_i(+1)", "Sommerfeld_factor_at_300_K": 0.042, "coefficient_at_300_K_cm³_per_s": 4.9e-11, "cross_section_cm²": {"150 K": 2.3e-19, "450 K": 1e-17}, "its_activation_energy_near_300_K_eV": 0.09}}, "agreement_between_methods": {"the_level_lies": {"in the gap's upper half": "HSE06, DD-r²SCAN, HISS and r²SCAN"}, "the_lower_barrier_on_the_curves_is": {"neither, within 0.05 eV or both too high": "HSE06", "the hole's": "r²SCAN"}, "the_electron's_capture_is": {"inverted": "HSE06, DD-r²SCAN, HISS and r²SCAN"}, "the_hole's_capture_is": {"inverted": "HSE06, DD-r²SCAN, HISS and r²SCAN"}, "range_of_λ_among_the_hybrids_as_percent_of_its_mean": 21}, "atoms_in_HSE06": {"orbital_that_takes_the_carrier": "By Löwdin's projections at x = 0.5 and one k-point, which can make like atoms differ, it has 26% on Si1 (mostly p), and 11% on the half of the atoms that is furthest from the defect.", "bonds_and_near_distances_that_change_most_Å_from_+2_to_+1": ["Si1–Si5 2.470 → 2.801", "Si1–Si12 2.787 → 2.510", "Si1–Si8 2.778 → 2.528", "Si1–Si9 2.778 → 2.530", "Si1–Si7 2.476 → 2.413", "Si1–Si6 2.475 → 2.415"], "columns": "atom | place at x = 0, in Å from the defect's middle | move to x = 1, in Å | moments at x = 0 and 1, in μB", "nearest_atoms": ["Si1 | 0.00 -1.40 0.00 | 0.27 -0.29 0.26 | 0.00 0.21", "Ge1 | 0.00 1.40 0.00 | 0.00 -0.01 0.00 | 0.00 0.02", "Si2 | -1.41 2.73 1.41 | 0.01 0.00 -0.02 | 0.00 0.01", "Si3 | 1.41 2.73 -1.41 | -0.02 0.00 0.01 | 0.00 0.01", "Si4 | 1.44 -0.01 1.44 | 0.00 0.08 0.00 | 0.00 0.05", "Si5 | -1.44 -0.01 -1.44 | 0.08 -0.08 0.08 | 0.00 0.02", "Si6 | -1.42 -2.84 1.42 | -0.09 0.00 0.01 | 0.00 0.05", "Si7 | 1.42 -2.84 -1.43 | 0.01 0.00 -0.09 | 0.00 0.05", "Si8 | 2.78 -1.42 0.00 | -0.01 0.00 0.01 | 0.00 0.04", "Si9 | 0.00 -1.42 2.78 | 0.01 0.00 -0.01 | 0.00 0.04", "Si10 | -2.78 -1.42 0.00 | 0.00 0.00 0.00 | 0.00 0.02", "Si11 | 0.00 -1.42 -2.78 | 0.00 0.00 0.00 | 0.00 0.02", "Si12 | 0.00 -4.18 0.00 | 0.01 0.01 0.01 | 0.00 0.04", "Si13 | -2.79 1.38 -2.79 | 0.07 -0.07 0.07 | 0.00 0.01"]}, "curves_in_HSE06": {"columns": "x | Q in u½Å | the cell's energy in eV above its own minimum, of Ge_Si–Si_i(+2) | of Ge_Si–Si_i(+1). Brackets mark a point that the curve leaves out, as one charge's electrons are changing their state there or before it, and a dash one that wasn't obtained.", "points": ["-1.82 | -5.27 | 2.665 | –", "-1.48 | -4.27 | 1.467 | –", "-1.11 | -3.21 | 0.686 | –", "-0.63 | -1.83 | 0.179 | (0.286)", "0.00 | 0.00 | 0.000 | (0.184)", "0.25 | 0.72 | 0.023 | 0.124", "0.50 | 1.45 | 0.088 | 0.064", "0.75 | 2.17 | 0.196 | 0.019", "1.00 | 2.89 | 0.352 | 0.000", "1.63 | 4.72 | 0.988 | 0.172", "2.14 | 6.20 | 1.761 | 0.623", "2.70 | 7.79 | (2.023) | (0.991)", "3.33 | 9.62 | – | (1.592)"]}, "host_crystal": {"primitive_cell_Å": ["0.0000 2.7221 -2.7221", "-2.7221 -2.7221 0.0000", "0.0000 2.7221 2.7221"], "supercell_matrix": [[-3, -6, -3], [-3, 0, 3], [-3, 0, -3]], "nearest_image_Å": 16.3, "means_over_directions_in_HSE06": {"optical_permittivity": 11.22, "static_permittivity": 11.2}, "masses_of_one_band_and_valley_in_HSE06": {"electron": {"density_of_states": 0.32, "harmonic_mean": 0.26}, "hole": {"density_of_states": 0.57, "harmonic_mean": 0.22}}}, "notes_on_the_results": {"notes_with_values_in_HSE06_unless_they_name_another_method": ["Ge_Si–Si_i(+1) is never the lowest charge (a negative U), by at least 0.10 eV: +2 and 0 are equal at 0.61 eV from the valence band's edge.", "In DD-r²SCAN the level stops moving along the line before it reaches the conduction band. An excited state, which an extended curve may follow, or other motions could still take it there, so this doesn't show that electrons are captured slowly.", "In DD-r²SCAN and HISS the carrier changes its orbital on the defect between the minima. The curves keep to one orbital, so barriers beyond that change are less sure.", "In HISS the range of the electron's barrier includes an extension from a point at which two orbitals seem to mix, which tends to be too high."]}, "run_times": ["HSE06 relaxation and search for lower electronic states in our DFT code, 3 runs (217 atoms): 25 to 37 s each on one H100.", "HSE06 in our DFT code: both charges' relaxations, the points of both curves, and the searches for lower electronic states (217 atoms): 265 s on one H100.", "HSE06 relaxation of the perfect supercell, and band edges in the primitive cell, in our DFT code (216 atoms): 23 s on one H200.", "HSE06 electron–phonon couplings with the band edges in our DFT code (217 atoms): 157 s on one H100.", "DD-r²SCAN in our DFT code: both charges' relaxations, the points of both curves, and the searches for lower electronic states (217 atoms): 506 s on one H100.", "DD-r²SCAN relaxation of the perfect supercell, and band edges in the primitive cell, in our DFT code (216 atoms): 19 s on one H200.", "HISS in our DFT code: both charges' relaxations, the points of both curves, and the searches for lower electronic states (217 atoms): 351 s on one H100.", "HISS relaxation of the perfect supercell, and band edges in the primitive cell, in our DFT code (216 atoms): 29 s on one H100.", "r²SCAN in our DFT code: both charges' relaxations, the points of both curves, and the searches for lower electronic states (217 atoms): 2,493 s on 32 vCPUs (AMD EPYC 9755).", "r²SCAN relaxation of the perfect supercell, and band edges in the primitive cell, in our DFT code (216 atoms): 34 s on 32 vCPUs (AMD EPYC)."]}